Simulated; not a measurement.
{"formula": "Ti5Ru6Zn", "space_group": "Immm", "property": "optical response and colour of a metal", "method": {"name": "r²SCAN", "program": "dft", "known_error": "In our tests on 21 metals, its reflectance near 633 nm missed the measured one by 4 percentage points in the median, but by 19 to 28 in copper, TiN and AuAl₂, and in an earlier test by 38 in VN."}, "notes": ["The spectrum is that of independent particles, without local fields or spin–orbit coupling. The free electrons' damping isn't calculated, but taken as 0.1 eV. The transitions between bands are smeared by 0.1 eV, and their lifetimes, which would smooth peaks and dips, are left out.", "A reflectance is a flat surface's at normal incidence, and the colour is that of its mirror reflection in daylight. They and ε are means over polarisations. The film is free-standing and has that mean ε, and the sunlight is AM1.5G. The sphere is far smaller than the wavelength, and a value for a range is a mean over photon energy.", "The lowest plasmon is taken as the first energy at which ε₁ rises through zero with an ε₂ under 2, or under 5 if that zero is sharp. The strongest peak of energy loss can lie far higher. Over 8 eV ε₁ often grazes zero, so the plasmon can be many eV wide, and another zero could have counted. Its energy hasn't been tested against measurement."], "values": {"unscreened_plasma_energy_of_free_electrons_eV": 4.05, "least_unscreened_plasma_energy_over_polarisations_eV": 3.64, "polarisation_of_plasmon_and_onset": "along b", "lowest_plasmon_eV": 10.88, "interband_onset_eV": null, "reflectance_percent": {"450 nm": 60, "550 nm": 59, "633 nm": 56, "650 nm": 56}, "permittivity_at_633_nm": {"ε1": 19, "ε2": 31}, "interband_ε2": {"0.5 eV": 51, "0.75 eV": 29, "1 eV": 17, "1.25 eV": 13, "1.5 eV": 23, "2 eV": 31, "3 eV": 29, "5 eV": 12}, "colour_CIELAB": {"L*": 81, "a*": -1, "b*": -2, "C*": 2}, "sunlight_absorbed_by_an_opaque_piece_percent": 43, "daylight_through_a_10_nm_film_percent": 11, "width_of_hyperbolic_range_eV": 0.0, "absorption_of_a_small_sphere_in_water_um2_per_um3": {"400 to 700 nm": 6.8, "700 to 1350 nm": 3.5}, "mean_interband_ε2_from_800_to_2500_nm": 24}, "structure": {"cell": {"a": 4.316, "b": 6.129, "c": 12.885}, "sites": [["Ti", "2a", 0, 0, 0], ["Ti", "4i", 0, 0, 0.3412], ["Ti", "4j", 0.5, 0, 0.1686], ["Ru", "4h", 0, 0.2575, 0.5], ["Ru", "8l", 0, 0.2474, 0.1686], ["Zn", "2d", 0.5, 0, 0.5]], "relaxed_in": "r²SCAN", "starting_structure": "a guess, made by putting other elements into another crystal's structure, and relaxing or resizing it with learned potentials"}, "ground_state": {"method": "r²SCAN", "program": "dft", "energy_above_hull_meV_per_atom": 0, "magnetic_order": "none"}, "notes_on_the_results": {"notes": ["The free electrons' plasma energy is 4.05 eV (4.0 along a, 4.5 along b and 3.6 along c). The plasmon is given for light polarised along b, where the crystal conducts best. That polarisation's ε₁ first rises through zero at 0.99 eV, but with an ε₂ of 16 that is too damped to count as a plasmon. The lowest zero that is sharp, or has little loss, is the plasmon at 10.88 eV.", "Up to 8 eV, the mean ε₂ of the transitions between bands has a local peak of 37 at 2.4 eV. For light polarised along b, the ε₂ of the transitions between bands is already over 1 at 0.3 eV, the lowest energy that is looked at, so no onset is given. A clear window, in which it stays under 1 just above the plasmon, is looked for only where the plasmon lies under 5 eV.", "At 633 nm, depending on the polarisation, it reflects 55% along a, 57% along b and 56% along c, a contrast of 2 points.", "Between 0.5 and 5 eV, a small sphere of it in water absorbs with its most prominent peak at 1.02 eV, where its cross-section for each volume is 5.6 μm² per μm³ and ε is 2.3 + 15i for the polarisation that absorbs most. By 5 eV that cross-section has risen further, to 35. The sphere's plasmon needs ε₁ near −3.5 and a small ε₂.", "From 3.39 eV to 3.46 eV, ε₁ is negative for one polarisation and positive for another. But to count as hyperbolic it has to be larger in size than ε₂ in both, and no such range is 0.05 eV wide. Within that stretch it comes nearest at 3.42 eV, where ε is 0.04 + 30i along a, 0.56 + 29i along b and −0.63 + 29i along c."]}, "run_times": {"this_property": ["r²SCAN single point with independent-particle optics (12 atoms, 360 k-points, 180-point k-mesh for the optics, 193 bands, k·p interpolation between the k-points): 3.2 min on 4 vCPUs (AMD EPYC)."]}}